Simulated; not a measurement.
{"formula": "Nb4O5", "space_group": "P4_2/nmc", "property": "refractive index and optical absorption", "method": {"name": "r²SCAN by independent particles, moved to HSE06's gap, without excitons, local fields, phonons or spin–orbit coupling", "program": "dft", "known_error": "We have no test on magnets, and in our tests on 54 other crystals with direct gaps over 1.2 eV, it missed the refractive index measured below the gap by 3% on average."}, "notes": ["The onsets share the error of HSE06's gap. We have no test on such magnets, and in our tests on 44 magnetic insulators of 3d metals HSE06 missed the measured gap by 0.7 eV on average.", "The remaining notes are on the crystal's structure and ground state.", "r²SCAN can choose the wrong magnetic order, or give one to a crystal that really has none."], "caution": "Some of these results are doubtful; see the notes after them.", "structure": {"origin_choice": 2, "cell": {"a": 6.657, "c": 4.818}, "sites": [["Nb", "8g", 0.25, 0.046, 0.0456], ["O", "2a", 0.75, 0.25, 0.75], ["O", "8f", 0.5365, 0.4635, 0.25]], "relaxed_in": "r²SCAN", "starting_structure": "a measured one from the Crystallography Open Database"}, "values": {"refractive_index_at_long_wavelengths": 4.0, "electronic_permittivity": 16.0, "refractive_index_at_589_nm": 3.89, "refractive_index_at_589_nm_by_polarisation": {"across c": 3.98, "along c": 3.75}, "birefringence_at_long_wavelengths": 0.582, "birefringence_at_589_nm": 0.251, "abbe_number": null, "onset_of_direct_absorption_at_1_per_μm_eV": 0.95, "onset_above_band_gap_eV": 0.08, "onset_of_direct_absorption_at_10_per_μm_eV": 1.18, "direct_absorption_at_589_nm_per_μm": 25, "efficiency_of_an_ideal_solar_cell_0.5_μm_thick_by_direct_absorption_percent": 27.5}, "ground_state": {"method": "r²SCAN", "program": "dft", "energy_above_hull_meV_per_atom": 14, "magnetic_order": "antiferromagnetic"}, "notes_on_the_results": {"notes": ["Every transition is moved up by 0.51 eV, which makes the least direct gap 0.90 eV, as in HSE06. The band gap in HSE06 is 0.87 eV, and without phonons nothing is absorbed between the two.", "The transition across r²SCAN's least direct gap is forbidden or nearly so: its Kane energy 2|p|²/m is under 0.01 eV. The first transition at that point whose mean Kane energy is 1 eV or more lies 1.65 eV higher.", "The polarisations' onsets lie close together: their spread, from where one reaches 1 per μm to where all do, is 0.04 eV.", "Up to 8 eV, the mean ε₂, smoothed, has peaks of 15 at 1.3 eV and 17 at 3.1 eV.", "Light of 589 nm lies above the direct gap, so the index there is the real part of a complex one, which we haven't tested and which can change fast with the wavelength. The mean index rises by 0.0129 from 656 to 486 nm, for an Abbe number of 224.3, which doesn't count, since the crystal absorbs at or near those wavelengths.", "Sunlight (AM1.5G) offers 52.1 mA/cm² above the band gap of 0.87 eV, of which a film 500 nm thick on a mirror, with no reflection at its front, absorbs 50.8. With only the radiative loss of a perfect absorber with that gap, a film's efficiency would be 27.5%. That is as uncertain as the absorption near the edge.", "The shift exceeds the gap that it corrects, so the strength of the absorption near the edge is uncertain. Where that absorption is strong, the index is uncertain too, even at long wavelengths. In a magnet one shift for all transitions is crude, and those within an ion's own shell, which colour many such crystals, are missing.", "The order of its spins splits polarisations that the given structure makes alike, so the spread of the onsets is unsure, and the birefringence may owe something to that order.", "HSE06 can hold up moments and open a false gap in a compound of a 4d or 5d metal that is really a metal, as many ruthenates and molybdates are.", "The remaining notes are on the crystal's structure and ground state.", "In r²SCAN, a gap as narrow as this crystal's is often half the real one, or less."]}, "run_times": {"this_property": ["HSE06 single point with band energies, 2 runs (36 atoms, 45 k-points, spin-polarised): 8.1 min (bands at 3 k-points) and 11 min (bands at 7 k-points) on 32 vCPUs (AMD EPYC).", "PBEsol+U single point (36 atoms, 12 k-points, spin-polarised): 21 s on 4 vCPUs (AMD EPYC).", "HSE06 single point (36 atoms, 45 k-points, spin-polarised): 13 min on 16 vCPUs (AMD EPYC).", "r²SCAN single point with independent-particle optics, 2 runs (36 atoms, 216 k-points, spin-polarised): 75 s (1 k-point for the optics, 121 empty bands) and 56 min (177 empty bands) on 16 vCPUs.", "Together these used 29 vCPU-hours."]}}